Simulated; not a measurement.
{"formula": "KBiTe2O8", "space_group": "C2/c", "property": "electric field gradients and quadrupole couplings", "method": {"name": "r²SCAN", "program": "dft", "known_error": "In our tests on 74 crystals, 83 quadrupole couplings of various elements lay typically 10% from the measured ones, and within 25% four times in five, though small ones can be far off."}, "notes": ["The gradients are for atoms at rest. Vzz is the tensor's principal value of largest size. A coupling is the size of eQVzz/h, for the isotope's tabulated quadrupole moment Q (Stone, IAEA, INDC(NDS)-0833, 2021, and for Bi arXiv:2503.19488). A site's number counts its element's sites in the structure's order. The gradients are calculated with harder PAW data than usual, which can change the gradients at elements other than Bi by about a tenth.", "Spin–orbit coupling is left out, which can move the gradients at and beside Bi and Te. In our tests it moved some heavy elements' by next to nothing, and Bi's in Bi₂Se₃ by over half.", "The remaining notes are on the crystal's structure and ground state.", "With spin–orbit coupling a gap in r²SCAN is usually too narrow, so it needn't be nearer the real one than the gap without."], "caution": "Some of these results are doubtful; see the notes after them.", "structure": {"cell": {"a": 10.723, "b": 11.182, "c": 7.317, "beta": 130.04}, "sites": [["K", "4e", 0, 0.2131, 0.25], ["Bi", "4e", 0, 0.8008, 0.25], ["Te", "8f", 0.19, 0.4903, 0.695], ["O", "8f", 0.0194, 0.3943, 0.9731], ["O", "8f", 0.129, 0.087, 0.6756], ["O", "8f", 0.1871, 0.4363, 0.4372], ["O", "8f", 0.2117, 0.1526, 0.1422]], "relaxed_in": "r²SCAN", "starting_structure": "a guess, made by putting other elements into another crystal's structure, and relaxing or resizing it with learned potentials"}, "values": {"sites": {"K": {"Vzz_1e21_V_per_m2": 0.57, "asymmetry": 0.32, "isotope": "39K", "quadrupole_coupling_size_MHz": 0.829, "highest_NQR_line_MHz": 0.421}, "Bi": {"Vzz_1e21_V_per_m2": -8.92, "asymmetry": 0.57, "Vzz_axis": "along b", "isotope": "209Bi", "quadrupole_coupling_size_MHz": 91.0, "highest_NQR_line_MHz": 14.8}, "Te": {"Vzz_1e21_V_per_m2": 12.1, "asymmetry": 0.86}, "O1": {"Vzz_1e21_V_per_m2": -11.7, "asymmetry": 0.83, "isotope": "17O", "quadrupole_coupling_size_MHz": 7.27, "highest_NQR_line_MHz": 1.98}, "O2": {"Vzz_1e21_V_per_m2": 14.7, "asymmetry": 0.09, "isotope": "17O", "quadrupole_coupling_size_MHz": 9.08, "highest_NQR_line_MHz": 2.72}, "O3": {"Vzz_1e21_V_per_m2": 14.8, "asymmetry": 0.53, "isotope": "17O", "quadrupole_coupling_size_MHz": 9.17, "highest_NQR_line_MHz": 2.62}, "O4": {"Vzz_1e21_V_per_m2": 14.0, "asymmetry": 0.16, "isotope": "17O", "quadrupole_coupling_size_MHz": 8.69, "highest_NQR_line_MHz": 2.59}}}, "ground_state": {"method": "r²SCAN", "program": "dft", "energy_above_hull_meV_per_atom": 0, "magnetic_order": "none"}, "notes_on_the_results": {"notes": ["By Löwdin's projections, Bi's p orbital along the axis of Vzz holds 0.54 electrons, and the two across it 0.48 each on average. These counts move charge from anions to cations, so they compare only between sites with like neighbours, and to about 0.03 electron. In our tests an imbalance of under 0.2 electron followed the gradient poorly.", "Where the asymmetry is near 1, Vzz's sign and axis say little.", "The remaining notes are on the crystal's structure and ground state.", "Without spin–orbit coupling, a wide gap in r²SCAN of an oxide of Bi is typically within about 10% of the measured edge of absorption."]}, "run_times": {"this_property": ["r²SCAN single point with electric field gradients (24 atoms, 5×5×5 k-mesh, 800 eV cutoff): 35 s on 16 vCPUs (Intel Xeon).", "r²SCAN single point (24 atoms, 5×5×5 k-mesh): 21 s on 16 vCPUs (Intel Xeon).", "Together these used 15 vCPU-minutes."]}}